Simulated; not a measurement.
{"series": "Core levels after adsorption of the carboxylic acids, RCOOH, on dried amorphous SiO₂, with strained, exposed Si and 1.4 free OH per nm²", "what_changes": "the group R", "about": "These values are gathered from the members' own records, and the series may have further members that aren't given here. A pair of members is compared in the methods that have both. The methods disagree on it if two put it in opposite orders, each by more than any stated margin, and it's otherwise too close to tell if one is within that margin. Signs are counted likewise. A percentage is null where the mean size is within the margin. Agreement between methods doesn't show that they're right.", "quantities": [{"quantity": "O 1s binding energy from the clean face's vacuum level, in eV", "methods_and_checks": ["Plane-wave PAW DFT in VASP 6.6.1, as the difference of total energies with and without a core hole, corrected on a surface for the hole's periodic images. Each functional takes the same structure, which r²SCAN+rVV10 in our DFT code relaxed, mostly from a learned potential's proposal. Each element's binding energies are tied to one measured line, so the functionals' agreement on their size shows little, and it's their changes between members that test them. The runs have a frozen core, and on our test molecules r²SCAN's 2p shifts of Al, Si, P and S were on average 6 to 7% larger than all-electron PySCF's, by up to 0.6 eV, and some metals' were off by as large a share or more. A small shift whose initial- and final-state parts nearly cancel can be off by a larger one. A member with unlike atoms of an element gives the sort that its note names. Unless the quantity names an element, that atom can be of another element from one member to the next, as the one that binds comes first. Outside metals each face has its own zero, its vacuum level, so a change of binding energy between faces includes that of their potentials, and spectra wouldn't show it as it stands. Members can differ in their site and coverage, and their own records have the known errors."], "members": [{"member": "HCOOH", "note": "1s of O in HCOOH, bonded to C, and to Si of the surface; its own record has a doubt; its sort is unchecked against measurements. Its energy was slow to settle, probably as electrons drifted into a level that the hole pulls down, so every functional's value may include some or all of that transfer.", "r²SCAN": 540.96, "HSE06": 541.02, "PBEsol": 540.91}, {"member": "AcOH", "note": "1s of O in AcOH, bonded to C, and to Si of the surface; its sort is unchecked against measurements", "r²SCAN": 540.07, "HSE06": 540.09, "PBEsol": 540.05}, {"member": "EtCOOH", "note": "1s of O in EtCOOH, bonded to C, and to Si of the surface; its sort is unchecked against measurements", "r²SCAN": 539.73, "HSE06": 539.74, "PBEsol": 539.71}, {"member": "tBuCOOH", "note": "1s of O in tBuCOOH, bonded to C, and to Si of the surface; its sort is unchecked against measurements", "r²SCAN": 539.74, "HSE06": 539.75, "PBEsol": 539.72}, {"member": "CF3COOH", "note": "1s of O in CF3COOH, bonded to C, and to Si of the surface; its sort is unchecked against measurements", "r²SCAN": 540.49, "HSE06": 540.51, "PBEsol": 540.43}], "agreement": {"margin": 0.1, "all methods": {"on_each_member's_sign": {"agree": 5, "disagree": 0}, "on_each_pair's_order": {"agree": 9, "disagree": 0, "too_close_to_tell": 1}}, "HSE06 against r²SCAN": {"on_each_member's_sign": {"agree": 5, "disagree": 0}, "on_each_pair's_order": {"agree": 9, "disagree": 0, "too_close_to_tell": 1}, "mean_difference": 0.024, "mean_absolute_difference_as_percent_of_the_mean_size": 0.0, "mean_absolute_difference_in_changes_between_members_as_percent_of_their_mean_size": 3.4}, "PBEsol against r²SCAN": {"on_each_member's_sign": {"agree": 5, "disagree": 0}, "on_each_pair's_order": {"agree": 9, "disagree": 0, "too_close_to_tell": 1}, "mean_difference": -0.034, "mean_absolute_difference_as_percent_of_the_mean_size": 0.0, "mean_absolute_difference_in_changes_between_members_as_percent_of_their_mean_size": 3.4}}}, {"quantity": "shift of the named atom's line from the free molecule's, in eV", "methods_and_checks": ["Plane-wave PAW DFT in VASP 6.6.1, as the difference of total energies with and without a core hole, corrected on a surface for the hole's periodic images. Each functional takes the same structure, which r²SCAN+rVV10 in our DFT code relaxed, mostly from a learned potential's proposal. Each element's binding energies are tied to one measured line, so the functionals' agreement on their size shows little, and it's their changes between members that test them. The runs have a frozen core, and on our test molecules r²SCAN's 2p shifts of Al, Si, P and S were on average 6 to 7% larger than all-electron PySCF's, by up to 0.6 eV, and some metals' were off by as large a share or more. A small shift whose initial- and final-state parts nearly cancel can be off by a larger one. A member with unlike atoms of an element gives the sort that its note names. Unless the quantity names an element, that atom can be of another element from one member to the next, as the one that binds comes first. Outside metals each face has its own zero, its vacuum level, so a change of binding energy between faces includes that of their potentials, and spectra wouldn't show it as it stands. Members can differ in their site and coverage, and their own records have the known errors."], "members": [{"member": "HCOOH", "note": "1s of O in HCOOH, bonded to C, and to Si of the surface; counted from free HCOOH's O bonded to C; its own record has a doubt; its sort is unchecked against measurements. Its energy was slow to settle, probably as electrons drifted into a level that the hole pulls down, so every functional's value may include some or all of that transfer.", "r²SCAN": 2.08, "HSE06": 2.15, "PBEsol": 1.95}, {"member": "AcOH", "note": "1s of O in AcOH, bonded to C, and to Si of the surface; counted from free AcOH's O bonded to C; its sort is unchecked against measurements", "r²SCAN": 1.88, "HSE06": 1.89, "PBEsol": 1.79}, {"member": "EtCOOH", "note": "1s of O in EtCOOH, bonded to C, and to Si of the surface; counted from free EtCOOH's O bonded to C; its sort is unchecked against measurements", "r²SCAN": 1.67, "HSE06": 1.68, "PBEsol": 1.58}, {"member": "tBuCOOH", "note": "1s of O in tBuCOOH, bonded to C, and to Si of the surface; counted from free tBuCOOH's O bonded to C; its sort is unchecked against measurements", "r²SCAN": 1.9, "HSE06": 1.91, "PBEsol": 1.81}, {"member": "CF3COOH", "note": "1s of O in CF3COOH, bonded to C, and to Si of the surface; counted from free CF3COOH's O bonded to C; its sort is unchecked against measurements", "r²SCAN": 1.02, "HSE06": 1.01, "PBEsol": 0.95}], "agreement": {"margin": 0.1, "all methods": {"on_each_member's_sign": {"agree": 5, "disagree": 0}, "on_each_pair's_order": {"agree": 9, "disagree": 0, "too_close_to_tell": 1}}, "HSE06 against r²SCAN": {"on_each_member's_sign": {"agree": 5, "disagree": 0}, "on_each_pair's_order": {"agree": 9, "disagree": 0, "too_close_to_tell": 1}, "mean_difference": 0.018, "mean_absolute_difference_as_percent_of_the_mean_size": 1.3, "mean_absolute_difference_in_changes_between_members_as_percent_of_their_mean_size": 6.8}, "PBEsol against r²SCAN": {"on_each_member's_sign": {"agree": 5, "disagree": 0}, "on_each_pair's_order": {"agree": 9, "disagree": 0, "too_close_to_tell": 1}, "mean_difference": -0.094, "mean_absolute_difference_as_percent_of_the_mean_size": 5.5, "mean_absolute_difference_in_changes_between_members_as_percent_of_their_mean_size": 5.1}}}, {"quantity": "C 1s binding energy from the clean face's vacuum level, in eV", "methods_and_checks": ["Plane-wave PAW DFT in VASP 6.6.1, as the difference of total energies with and without a core hole, corrected on a surface for the hole's periodic images. Each functional takes the same structure, which r²SCAN+rVV10 in our DFT code relaxed, mostly from a learned potential's proposal. Each element's binding energies are tied to one measured line, so the functionals' agreement on their size shows little, and it's their changes between members that test them. The runs have a frozen core, and on our test molecules r²SCAN's 2p shifts of Al, Si, P and S were on average 6 to 7% larger than all-electron PySCF's, by up to 0.6 eV, and some metals' were off by as large a share or more. A small shift whose initial- and final-state parts nearly cancel can be off by a larger one. A member with unlike atoms of an element gives the sort that its note names. Unless the quantity names an element, that atom can be of another element from one member to the next, as the one that binds comes first. Outside metals each face has its own zero, its vacuum level, so a change of binding energy between faces includes that of their potentials, and spectra wouldn't show it as it stands. Members can differ in their site and coverage, and their own records have the known errors."], "members": [{"member": "HCOOH", "note": "1s of C in HCOOH, bonded to H and 2 O; its own record has a doubt; its sort is unchecked against measurements. Its energy was slow to settle, probably as electrons drifted into a level that the hole pulls down, so every functional's value may include some or all of that transfer. Its values, but for PBEsol's, are from a second start, which stops sooner, with less transfer of electrons, and where a transfer is real the first may be the better.", "HSE06": 297.08, "PBEsol": 296.14}, {"member": "AcOH", "note": "1s of C in AcOH, bonded to 2 O and C; its own record has a doubt; its sort is unchecked against measurements. Its energy was slow to settle, probably as electrons drifted into a level that the hole pulls down, so every functional's value may include some or all of that transfer.", "HSE06": 296.67, "PBEsol": 296.06}, {"member": "EtCOOH", "note": "1s of C in EtCOOH, bonded to 2 O and C; its own record has a doubt; its sort is unchecked against measurements. Its energy was slow to settle, probably as electrons drifted into a level that the hole pulls down, so every functional's value may include some or all of that transfer.", "HSE06": 296.23, "PBEsol": 295.63}, {"member": "tBuCOOH", "note": "1s of C in tBuCOOH, bonded to 2 O and C; its own record has a doubt; its sort is unchecked against measurements. Its energy was slow to settle, probably as electrons drifted into a level that the hole pulls down, so every functional's value may include some or all of that transfer.", "HSE06": 296.05, "PBEsol": 295.45}]}, {"quantity": "shift from the substrate's own line, of a surface atom that the species has changed, in eV", "methods_and_checks": ["Plane-wave PAW DFT in VASP 6.6.1, as the difference of total energies with and without a core hole, corrected on a surface for the hole's periodic images. Each functional takes the same structure, which r²SCAN+rVV10 in our DFT code relaxed, mostly from a learned potential's proposal. Each element's binding energies are tied to one measured line, so the functionals' agreement on their size shows little, and it's their changes between members that test them. The runs have a frozen core, and on our test molecules r²SCAN's 2p shifts of Al, Si, P and S were on average 6 to 7% larger than all-electron PySCF's, by up to 0.6 eV, and some metals' were off by as large a share or more. A small shift whose initial- and final-state parts nearly cancel can be off by a larger one. A member with unlike atoms of an element gives the sort that its note names. Unless the quantity names an element, that atom can be of another element from one member to the next, as the one that binds comes first. Outside metals each face has its own zero, its vacuum level, so a change of binding energy between faces includes that of their potentials, and spectra wouldn't show it as it stands. Members can differ in their site and coverage, and their own records have the known errors."], "members": [{"member": "HCOOH", "note": "2p3/2 of surface Si bonded to 4 O, and to O of the species; its sort is unchecked against measurements", "r²SCAN": 0.86, "HSE06": 0.91, "PBEsol": 0.81}, {"member": "AcOH", "note": "2p3/2 of surface Si bonded to 4 O, and to O of the species; its sort is unchecked against measurements", "r²SCAN": 0.88, "HSE06": 0.94, "PBEsol": 0.83}, {"member": "EtCOOH", "note": "2p3/2 of surface Si bonded to 4 O, and to O of the species; its sort is unchecked against measurements", "r²SCAN": 0.8, "HSE06": 0.84, "PBEsol": 0.76}, {"member": "tBuCOOH", "note": "2p3/2 of surface Si bonded to 4 O, and to O of the species; its sort is unchecked against measurements", "r²SCAN": 0.81, "HSE06": 0.86, "PBEsol": 0.76}, {"member": "CF3COOH", "note": "2p3/2 of surface Si bonded to 4 O, and to O of the species; its sort is unchecked against measurements", "r²SCAN": 0.68, "HSE06": 0.73, "PBEsol": 0.63}], "agreement": {"margin": 0.1, "all methods": {"on_each_member's_sign": {"agree": 5, "disagree": 0}, "on_each_pair's_order": {"agree": 4, "disagree": 0, "too_close_to_tell": 6}}, "HSE06 against r²SCAN": {"on_each_member's_sign": {"agree": 5, "disagree": 0}, "on_each_pair's_order": {"agree": 4, "disagree": 0, "too_close_to_tell": 6}, "mean_difference": 0.05, "mean_absolute_difference_as_percent_of_the_mean_size": 6.2, "mean_absolute_difference_in_changes_between_members_as_percent_of_their_mean_size": null}, "PBEsol against r²SCAN": {"on_each_member's_sign": {"agree": 5, "disagree": 0}, "on_each_pair's_order": {"agree": 4, "disagree": 0, "too_close_to_tell": 6}, "mean_difference": -0.048, "mean_absolute_difference_as_percent_of_the_mean_size": 6.0, "mean_absolute_difference_in_changes_between_members_as_percent_of_their_mean_size": null}}}]}